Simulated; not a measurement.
{"formula": "Pb3AlF9·H2O", "space_group": "P-1", "property": "lattice thermal conductivity", "of": {"temperature_K": 600}, "method": {"name": "the phonons' Boltzmann equation with three-phonon, four-phonon and isotope scattering, and wave-like tunnelling between branches, on forces from r²SCAN", "program": "The DFT code, phono3py 4.13 and FourPhonon 1.3, with our own scripts for the force constants", "known_error": "In our tests near 300 K, some in PBEsol, crystals that were too anharmonic for this method or had imaginary modes came out at 0.3 to 4 times the measured value."}, "notes": ["An element's sites are numbered in the order in which the structure lists them.", "Wavevectors q are in the reciprocal axes of the conventional cell.", "The vibrations are calculated without spin–orbit coupling, which can shift them with such heavy atoms.", "The remaining notes are on the crystal's structure and ground state.", "The gap of a halide in r²SCAN is typically 25 to 35% too narrow, by our tests.", "With spin–orbit coupling a gap in r²SCAN is usually too narrow, so it needn't be nearer the real one than the gap without."], "caution": "Some of these results are doubtful; see the notes after them.", "structure": {"cell": {"a": 5.645, "b": 5.87, "c": 12.663, "alpha": 99.12, "beta": 93.82, "gamma": 90.72}, "sites": [["Pb", "2i", 0.1884, 0.3775, 0.1343], ["Pb", "2i", 0.2301, 0.989, 0.3834], ["Pb", "2i", 0.2533, 0.5557, 0.6192], ["Al", "2i", 0.3011, 0.1218, 0.8074], ["O", "2i", 0.1605, 0.7207, 0.0174], ["H", "2i", 0.1, 0.8395, 0.0717], ["H", "2i", 0.3287, 0.7603, 0.0144], ["F", "2i", -0.0036, 0.2595, 0.51], ["F", "2i", 0.0256, 0.9842, 0.8336], ["F", "2i", 0.1292, 0.3775, 0.7919], ["F", "2i", 0.1617, 0.369, 0.3278], ["F", "2i", 0.231, 0.0185, 0.664], ["F", "2i", 0.3687, 0.2184, 0.9474], ["F", "2i", 0.4422, 0.7234, 0.2283], ["F", "2i", 0.4654, 0.8616, 0.8076], ["F", "2i", 0.4956, 0.2506, 0.5033]], "relaxed_in": "r²SCAN", "starting_structure": "a measured one from the Crystallography Open Database"}, "values": {"conductivity_W_per_m_K": null}, "ground_state": {"method": "r²SCAN", "program": "dft", "energy_above_hull_meV_per_atom": 0, "magnetic_order": "none"}, "notes_on_the_results": {"notes": ["The conductivity isn't settled, since at 600 K the calculated widths of its phonons are on average 34.9% of their frequencies, counting none as over 100%, and we trust this perturbation theory only up to 8%. Without four-phonon scattering, whose calculated rates are unsure once they are so high, the mean width would be 18.5%. The fitted force constants give no imaginary phonon.", "The solution itself came to 0.82 W/(m K), as a mean over directions. That and the figures below may be far off, and count as no values. In our tests, crystals that were too anharmonic mostly came out at 0.4 to 0.9 times their measured conductivities, but CuI at 4 times. The force constants were fitted to the forces in 142 randomly displaced supercells, with Born charges found by perturbation theory with r²SCAN.", "By direction, the solution came to 0.93 W/(m K) along a, 0.75 along b and 0.76 along c, and its principal values are 0.72, 0.76 and 0.97. The lowest lies 40° from c.", "The heat capacity is 2.89 MJ/(m³ K). In displacements as large as classical thermal motion's, the cubic forces are 29% of the harmonic ones. The strongest bonds set that figure, which says little of a loosely held atom. Over all the modes, most of which carry little heat, the phonons' widths are on average 34.9% of their frequencies, and would be 18.5% without four-phonon scattering. Four-phonon collisions make 37% of the scattering of those that carry the heat.", "Half of the heat is carried by phonons below 33 cm⁻¹, and nine tenths below 387, in a spectrum that reaches 3516 and whose widest gap runs from 1658 to 3423. Half is carried by free paths of over 0.55 nm, in modes that hold 0.96% of the heat capacity. Half is carried by phonons that are faster than 1.3 km/s, and half by those that live longer than 0.59 ps. These medians follow whichever modes still carry the heat, so more scattering can raise them.", "By frequency, in steps of 100 cm⁻¹ from zero, the shares of the heat are 68, 7, 8, 9, 3 and 4%, with 2% above 600. By branch, counted from the lowest at each wavevector, the first 6 carry 19, 18, 15, 2, 1 and 1%, and the other 90 together 43%.", "These are the 8 modes with the largest shares of the heat on this mesh of 147 wavevectors, each with its number of equivalent wavevectors, its frequency, speed and lifetime, and their joint share: branch 3 at q = (0, 0, 1/3), ×2, 30 cm⁻¹, 3.0 km/s, 1.9 ps, 5.6%; branch 3 at q = (1/7, 0, 0), ×2, 28 cm⁻¹, 2.8 km/s, 1.9 ps, 4.5%; branch 2 at q = (1/7, 0, 0), ×2, 19 cm⁻¹, 2.1 km/s, 3.2 ps, 3.9%; branch 1 at q = (1/7, 0, 0), ×2, 17 cm⁻¹, 1.8 km/s, 4.1 ps, 3.7%; branch 2 at q = (0, 1/7, 0), ×2, 18 cm⁻¹, 2.1 km/s, 2.4 ps, 2.8%; branch 1 at q = (0, 1/7, 0), ×2, 15 cm⁻¹, 1.9 km/s, 2.5 ps, 2.6%; branch 2 at q = (0, 0, 1/3), ×2, 18 cm⁻¹, 1.7 km/s, 2.4 ps, 2.2%; branch 1 at q = (0, 0, 1/3), ×2, 14 cm⁻¹, 1.4 km/s, 3.4 ps, 2.2%. The modes nearest Γ also stand for the longer waves that the mesh misses, so their shares, and those of the lowest frequencies, depend on the mesh. The four-phonon rates are sampled at random, so the lifetime and share of a mode that is scattered mostly that way can be far off.", "It would be 9% higher without four-phonon scattering, the same with one isotope of each element, and the same by relaxation times, which treat every collision as resisting the flow. Tunnelling between modes gives 89% of it, or 0.73 W/(m K), which is left out of the shares of the heat above. In grains of 100 nm, whose walls scatter every phonon, it is 0.81 W/(m K), or 99% as much. That includes 0.73 W/(m K) of tunnelling, which was calculated again with the walls' scattering added to the modes' widths. Of the heat in those grains, tunnelling aside, half is carried below 34 cm⁻¹ and nine tenths below 388, and the lowest three branches carry 52%. With tunnelling, the conductivity within such a grain is 0.93 W/(m K) along a, 0.75 along b and 0.76 along c. Tunnelling isn't calculated again for the mean values without four-phonon scattering and with one isotope of each element, but is held at 0.73 W/(m K).", "By the fitted force constants, the lowest optical mode at Γ is 39 cm⁻¹, with 82% of its kinetic energy on Pb (30% on Pb2 and 30% on Pb3) and 14% on F; and the lowest mode of the waves that double the cell, at q = (0, 0, 1/2), is 18 cm⁻¹, with 80% of its kinetic energy on Pb (34% on Pb3 and 33% on Pb2) and 17% on F. Under 40 cm⁻¹ the fit can be off by tens of cm⁻¹, and can hide a weak instability. A mode can be low because its atoms are heavy, so these shares needn't show which atom is held most loosely.", "At 600 K its phonons are strongly damped. Heat then also shifts their frequencies, which is left out, and can change the value by a third or more. Hydrogen's zero-point motion is large, and its effect on the force constants is left out. In our test, r²SCAN gave LiH 1.5 times its measured conductivity, and NaH 3 times a pressed pellet's.", "A separate calculation of its harmonic spectrum, by frozen waves, found no imaginary mode at its own wavevectors."]}, "run_times": {"this_property": ["Drawing of randomly displaced supercells: 6 s on 4 vCPUs (Intel Xeon).", "r²SCAN single point, 122 runs: from 5 s (96 atoms, 3 k-points) to 62 s (160 atoms, 3 k-points) on 16 vCPUs, summing to 39 min.", "r²SCAN single point, 24 runs: from 19 s (128 atoms, 1 k-point) to 41 s (96 atoms, 2 k-points) on 4 vCPUs (Intel Xeon), summing to 14 min.", "r²SCAN DFPT permittivity and Born charges with their ground state (32 atoms, 24 k-points, further k-points of its own for the field's response): 27 s on 16 vCPUs (Intel Xeon).", "phono3py and FourPhonon, phonon Boltzmann transport with three-phonon scattering and randomly sampled four-phonon processes, after a fit of force constants to given forces (32 atoms, 147 three-phonon q-points): 21 min on 32 vCPUs (AMD EPYC).", "Together these used 23 vCPU-hours."]}}